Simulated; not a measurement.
{"formula": "Tm2CdGe2", "space_group": "P4/mbm", "property": "optical response and colour of a metal", "method": {"name": "r²SCAN", "program": "our DFT code", "known_error": "In our tests on 21 metals, its reflectance near 633 nm missed the measured one by 4 percentage points in the median, but by 19 to 28 in copper, TiN and AuAl₂, and in an earlier test by 38 in VN."}, "notes": ["The spectrum is that of independent particles, without local fields or spin–orbit coupling. The free electrons' damping isn't calculated, but taken as 0.1 eV. The transitions between bands are smeared by 0.1 eV, and their lifetimes, which would smooth peaks and dips, are left out.", "A reflectance is a flat surface's at normal incidence, and the colour is that of its mirror reflection in daylight. They and ε are means over polarisations. The film is free-standing and has that mean ε, and the sunlight is AM1.5G. The sphere is far smaller than the wavelength, and a value for a range is a mean over photon energy. The dip is the lowest clear local minimum from 390 to 750 nm, and its place is only rough.", "The 4f electrons of Tm are held in the core, so every transition from or to them is missing.", "The lowest plasmon is taken as the first energy at which ε₁ rises through zero with an ε₂ under 2, or under 5 if that zero is sharp. The strongest peak of energy loss can lie far higher. Over 8 eV ε₁ often grazes zero, so the plasmon can be many eV wide, and another zero could have counted. Its energy hasn't been tested against measurement.", "The remaining notes are on the crystal's structure and ground state.", "Tm is calculated as trivalent, with its 4f electrons held in the core, so their moment and levels are left out. Its PAW file is pslibrary's, regenerated with an added f projector that was set by agreement with VASP."], "structure": {"cell": {"a": 7.195, "c": 4.122}, "sites": [["Tm", "4g", 0.178, 0.678, 0], ["Cd", "2b", 0, 0, 0.5], ["Ge", "4h", 0.3779, 0.8779, 0.5]], "relaxed_in": "r²SCAN", "starting_structure": "a calculated one from the Materials Project"}, "values": {"unscreened_plasma_energy_of_free_electrons_eV": 3.13, "least_unscreened_plasma_energy_over_polarisations_eV": 2.9, "polarisation_of_plasmon_and_onset": "along c", "lowest_plasmon_eV": 15.07, "interband_onset_eV": null, "reflectance_percent": {"450 nm": 51, "550 nm": 49, "633 nm": 47, "650 nm": 47}, "permittivity_at_633_nm": {"ε1": 9.7, "ε2": 18}, "dip_in_reflectance": {"wavelength_nm": 700, "reflectance_percent": 46}, "interband_ε2": {"0.5 eV": 25, "0.75 eV": 20, "1 eV": 19, "1.25 eV": 20, "1.5 eV": 21, "2 eV": 18, "3 eV": 20, "5 eV": 8.9}, "colour_CIELAB": {"L*": 75, "a*": -1, "b*": -2, "C*": 2}, "sunlight_absorbed_by_an_opaque_piece_percent": 50, "daylight_through_a_10_nm_film_percent": 22, "width_of_hyperbolic_range_eV": 0.0, "absorption_of_a_small_sphere_in_water_um2_per_um3": {"400 to 700 nm": 11, "700 to 1350 nm": 5.0}, "mean_interband_ε2_from_800_to_2500_nm": 20}, "ground_state": {"method": "r²SCAN", "program": "our DFT code", "energy_above_hull_meV_per_atom": 0, "magnetic_order_without_4f_moments": "none"}, "notes_on_the_results": {"notes": ["The free electrons' plasma energy is 3.13 eV (2.9 across c and 3.5 along c). The plasmon is given for light polarised along c, where the crystal conducts best. That polarisation's ε₁ first rises through zero at 0.93 eV, but with an ε₂ of 11 that is too damped to count as a plasmon. The lowest zero that is sharp, or has little loss, is the plasmon at 15.07 eV.", "Up to 8 eV, the mean ε₂ of the transitions between bands has a local peak of 20 at 2.9 eV. For light polarised along c, the ε₂ of the transitions between bands is already over 1 at 0.3 eV, the lowest energy that is looked at, so no onset is given. A clear window, in which it stays under 1 just above the plasmon, is looked for only where the plasmon lies under 5 eV.", "At 633 nm, depending on the polarisation, it reflects 48% across c and 45% along c, a contrast of 3 points.", "The absorption of a small sphere of it in water has no strong, clear peak between 0.5 and 5 eV, but rises to 60 μm² per μm³ by 5 eV. The sphere's plasmon needs ε₁ near −3.5 and a small ε₂.", "From 3.11 eV to 4.73 eV, ε₁ is negative for one polarisation and positive for another, and that is the widest of several such stretches. But to count as hyperbolic it has to be larger in size than ε₂ in both, and no such range is 0.05 eV wide. Within that stretch it comes nearest at 3.83 eV, where ε is −5.2 + 16i across c and 3.5 + 11i along c."]}, "run_times": {"this_property": ["Our DFT code, r²SCAN single point with independent-particle optics (10 atoms, 252 k-points, 81 empty bands): 31 min on 4 vCPUs (AMD EPYC)."]}}